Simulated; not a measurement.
{"formula": "Ca3Fe2O5Cl2", "space_group": "I4/mmm", "property": "magnetic ordering temperature, exchange couplings and magnons", "method": {"name": "r²SCAN linear response, with a classical Monte Carlo", "program": "The DFT code and UppASD 6.0.2", "known_error": "On insulators it came within a fifth of the measured ordering temperature for 10 of 16 in our first test, but within a quarter for only 3 of 11 in a second, where it gave 0.5 to 5 times the measured one."}, "notes": ["The spins are turned slightly, with all the electrons free to relax, and the energy is mapped on E = −Σ J e·e over pairs of unit vectors, so a positive J favours parallel spins.", "The response is on a k-mesh of 60 points, with 252 empty bands and a smearing of 0.05 eV.", "The response leaves out the U with which the crystal was relaxed.", "The Curie–Weiss temperature is much rougher than an ordering temperature, and can have the wrong sign where couplings compete.", "A coupling's neighbours are the number of such pairs that an atom of its first site has, on average.", "With the same couplings, quantum spins S would have mean-field and Curie–Weiss temperatures (S + 1)/S times as large as these classical ones.", "For Cr, Mn, Fe and Ni, r²SCAN's couplings are about 1.1 to 1.7 times too strong (judging by Alaei et al., arXiv:2504.15764). Classical spins order too low, which partly hides that in the temperature.", "The remaining notes are on the crystal's structure and ground state.", "In our tests on oxides, the gap in r²SCAN with a U missed measured ones by 0.5 eV on average, and was about as often too wide as too narrow.", "r²SCAN+U+rVV10 can choose the wrong magnetic order, or give one to a crystal that really has none."], "caution": "Some of these results are doubtful; see the notes after them.", "structure": {"cell": {"a": 3.859, "c": 22.872}, "sites": [["Ca", "2a", 0, 0, 0], ["Ca", "4e", 0, 0, 0.1554], ["Fe", "4e", 0, 0, 0.4179], ["O", "2b", 0, 0, 0.5], ["O", "8g", 0, 0.5, 0.0932], ["Cl", "4e", 0, 0, 0.2948]], "relaxed_in": "r²SCAN+U+rVV10 (U = 2.5 eV on Fe)", "starting_structure": "a calculated one from the Materials Project"}, "values": {"neel_temperature_K": 627, "mean_field_temperature_K": 1250, "curie_weiss_temperature_K": -1250, "model_keeps_the_order": true, "magnon_bandwidth_meV": 141, "fastest_magnon_speed_km_per_s": 51, "mean_spins_with_what_they_induce_μB": {"Fe": 4.58}, "chief_couplings": [{"pair": "Fe–Fe", "distance_Å": 3.76, "neighbours": 1, "spins": "opposed", "J_meV": -105.9}, {"pair": "Fe–Fe", "distance_Å": 3.86, "neighbours": 4, "spins": "opposed", "J_meV": -53.9}, {"pair": "Fe–Fe", "distance_Å": 5.39, "neighbours": 4, "spins": "parallel", "J_meV": -2.6}, {"pair": "Fe–Fe", "distance_Å": 5.46, "neighbours": 4, "spins": "parallel", "J_meV": 1.0}, {"pair": "Fe–Fe", "distance_Å": 8.15, "neighbours": 4, "spins": "half opposed", "J_meV": 0.0}]}, "ground_state": {"method": "r²SCAN+U+rVV10", "program": "dft", "energy_above_hull_meV_per_atom": 16, "magnetic_order": "antiferromagnetic"}, "notes_on_the_results": {"notes": ["In this calculation it is an insulator.", "All of one atom's couplings add up to: Fe +323 meV. In such a sum each counts as positive where it favours this order. The model fades them out between 7 and 14 Å, and each sum is of the faded ones, though the chief couplings are given whole. In the model, parallel spins lie 323 meV per spin above this order, with the structure held.", "In the model this order is stable against every small turn, so no spiral, canting or other order lies lower.", "In one direction its order has next to no stiffness, since its layers or chains are hardly coupled or since couplings cancel, and a lone layer or chain of such spins never quite orders. So the Monte Carlo's figure is only an estimate: the temperature at which the order spreads across the finite sample that was simulated, or across one of its layers. Whether and where the real crystal orders would depend on its anisotropy and on quantum fluctuations, which are left out.", "The magnons are from linear spin-wave theory without anisotropy. The long waves' speed in the slowest direction couldn't be settled."]}, "run_times": {"this_property": ["r²SCAN single point (24 atoms, 48 k-points, spin-polarised, light settings): 21 s on 4 vCPUs (AMD EPYC).", "r²SCAN single point with exchange couplings (24 atoms, 60 k-points, spin-polarised): 3.8 min on 16 vCPUs (AMD EPYC).", "UppASD, classical Heisenberg Monte Carlo temperature scan with the model's ground state and spin waves (4 spins and 274 couplings per cell, supercells of some thousands of spins): 36 s on 16 vCPUs (AMD EPYC).", "Together these used 71 vCPU-minutes."]}}